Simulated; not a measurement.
{"formula": "Sc3TiC2S2", "space_group": "P3m1", "property": "optical response and colour of a metal", "method": {"name": "r²SCAN", "program": "dft", "known_error": "In our tests on 21 metals, its reflectance near 633 nm missed the measured one by 4 percentage points in the median, but by 19 to 28 in copper, TiN and AuAl₂, and in an earlier test by 38 in VN."}, "notes": ["The spectrum is that of independent particles, without local fields or spin–orbit coupling. The free electrons' damping isn't calculated, but taken as 0.1 eV. The transitions between bands are smeared by 0.1 eV, and their lifetimes, which would smooth peaks and dips, are left out.", "A reflectance is a flat surface's at normal incidence, and the colour is that of its mirror reflection in daylight. They and ε are means over polarisations. The film is free-standing and has that mean ε, and the sunlight is AM1.5G. The sphere is far smaller than the wavelength, and a value for a range is a mean over photon energy.", "The lowest plasmon is taken as the first energy at which ε₁ rises through zero with an ε₂ under 2, or under 5 if that zero is sharp. The strongest peak of energy loss can lie far higher."], "structure": {"cell": {"a": 3.377, "c": 11.766}, "sites": [["Sc", "1a", 0, 0, 0], ["Sc", "1a", 0, 0, 0.2994], ["Sc", "1b", "1/3", "2/3", 0.5076], ["Ti", "1b", "1/3", "2/3", 0.8006], ["C", "1c", "2/3", "1/3", 0.4051], ["C", "1c", "2/3", "1/3", 0.8908], ["S", "1a", 0, 0, 0.6624], ["S", "1b", "1/3", "2/3", 0.1485]], "relaxed_in": "r²SCAN", "starting_structure": "a calculated one from the Open Quantum Materials Database"}, "values": {"unscreened_plasma_energy_of_free_electrons_eV": 2.83, "least_unscreened_plasma_energy_over_polarisations_eV": 0.79, "polarisation_of_plasmon_and_onset": "across c", "lowest_plasmon_eV": 0.94, "interband_onset_eV": 0.44, "width_of_clear_window_above_plasmon_eV": 0.07, "reflectance_percent": {"450 nm": 40, "550 nm": 40, "633 nm": 40, "650 nm": 39}, "permittivity_at_633_nm": {"ε1": 14, "ε2": 9.6}, "interband_ε2": {"0.5 eV": 3.9, "0.75 eV": 6.8, "1 eV": 0.64, "1.25 eV": 3.5, "1.5 eV": 6.4, "2 eV": 10, "3 eV": 9.7, "5 eV": 8.1}, "colour_CIELAB": {"L*": 70, "a*": 0, "b*": 1, "C*": 1}, "sunlight_absorbed_by_an_opaque_piece_percent": 62, "daylight_through_a_10_nm_film_percent": 33, "width_of_hyperbolic_range_eV": 0.27, "absorption_of_a_small_sphere_in_water_um2_per_um3": {"400 to 700 nm": 12, "700 to 1350 nm": 3.9}, "mean_interband_ε2_from_800_to_2500_nm": 4.9}, "ground_state": {"method": "r²SCAN", "program": "dft", "energy_above_hull_meV_per_atom": 98, "magnetic_order": "none"}, "notes_on_the_results": {"notes": ["The free electrons' plasma energy is 2.83 eV (3.4 across c and 0.8 along c). The plasmon is given for light polarised across c, where the crystal conducts best. With the transitions between bands, the lowest plasmon lies at 0.94 eV, where that polarisation's ε₁ rises through zero and ε₂, with the free electrons' part, is 1.9. By axis, the lowest plasmons are: 0.94 eV across c and none under 8 eV (a zero at 0.16 eV is too damped) along c.", "Up to 8 eV, the mean ε₂ of the transitions between bands has local peaks of 14 at 0.6 eV, 14 at 2.6 eV and 9.2 at 5.5 eV. For light polarised across c, the ε₂ of the transitions between bands first reaches 1 at 0.44 eV. It stays under 1 from the plasmon up to 1.01 eV, which is a clear window of 0.07 eV, less than the transitions are smeared by.", "At 633 nm, depending on the polarisation, it reflects 38% across c and 44% along c, a contrast of 6 points.", "Between 0.5 and 5 eV, a small sphere of it in water absorbs with its most prominent peak at 0.89 eV, where its cross-section for each volume is 25 μm² per μm³ and ε is −3.0 + 2.5i for the polarisation that absorbs most. By 5 eV that cross-section has risen further, to 37. The sphere's plasmon needs ε₁ near −3.5 and a small ε₂.", "From 0.3 eV, the lowest energy that is looked at, to 0.57 eV the crystal is hyperbolic: ε₁ is negative for one polarisation and positive for another, and in both larger in size than ε₂. The loss matters least at 0.40 eV, where ε is −51 + 17i across c and 17 + 1.1i along c. Its upper end is set by the negative ε₁, and just beyond it ε is −15 + 15i across c."]}, "run_times": {"this_property": ["r²SCAN single point with independent-particle optics (8 atoms, 676 k-points, 91 bands, k·p interpolation between the k-points): 55 s on 4 vCPUs (AMD EPYC)."]}}